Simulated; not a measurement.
{"formula": "Sc4FeRh3", "space_group": "I4/mmm", "property": "a calculation that gave no result", "of": {"calculation": "a calculation of field gradients", "settings": {"element": "Sc", "spin_orbit": false}}, "method": {"name": "a calculation of field gradients, for the crystal as relaxed in r²SCAN", "program": "dft"}, "notes": ["The remaining notes are on the crystal's structure and ground state.", "r²SCAN puts the magnetic metals Cr, Fe and Co too low in energy beside many of their compounds, so one that has been made can seem unstable, most of all where that element is among its competing phases.", "r²SCAN can give a metal moments that are too large, or that the real one lacks, and can choose the wrong order."], "caution": "The crystal's structure or ground state is in some doubt; see the notes after the results.", "structure": {"cell": {"a": 4.53, "c": 12.797}, "sites": [["Sc", "8g", 0, 0.5, 0.1241], ["Fe", "2a", 0, 0, 0], ["Rh", "2b", 0, 0, 0.5], ["Rh", "4e", 0, 0, 0.2486]], "relaxed_in": "r²SCAN", "starting_structure": "a calculated one from the Alexandria database"}, "ground_state": {"method": "r²SCAN", "program": "dft", "energy_above_hull_meV_per_atom": 73, "magnetic_order": "ferrimagnetic"}, "notes_on_the_results": {"notes": ["The electrons settled in another state when they were calculated again.", "The remaining notes are on the crystal's structure and ground state.", "In its magnetic order, a distortion strains the crystal by up to 0.3% and shifts atoms by up to 0.05 Å, which is averaged out in the structure that is given."]}, "run_times": {"this_calculation": ["r²SCAN single point with electric field gradients, 3 runs (16 atoms, 800 k-points, spin-polarised): 3.6 to 4.9 min each on 16 vCPUs (AMD EPYC), summing to 13 min."]}}